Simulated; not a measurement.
{"material": "amorphous Si₁O₁.₇₁N₀.₁₉ on GaAs", "family": "amorphous insulators on silicon, germanium and other cubic channels", "design": {"channel": "GaAs", "host": "Si", "guest": "Si", "share": 0.1, "nitrogen": 0.1}, "what": "one periodic stack of amorphous Si₁O₁.₇₁N₀.₁₉ and GaAs(001), with two interfaces", "formula": "Ga48As40N10O99Si51", "method": "A stack is periodic, with two abrupt interfaces on GaAs(001), and has no native oxide, interlayer, hydrogen or fixed charge. Both of the channel's faces end in Ga. The insulator has just enough extra anions to take the electrons of the faces' cut bonds. The insulator was melted and quenched between the faces by the learned potential PET-MAD, with every mass set to 25 u, under restraints that keep the channel whole, its back bonds free of anions, the anions apart and the film unpolarised. Then r²SCAN relaxed it for up to about eight steps at one k-point, with the channel's inner planes held, and lined up the two sides by the potentials at their atoms. The insulator's edges are medians over 6 cells of the glass alone, which PET-MAD quenched and r²SCAN relaxed. They are from PBE0 with 1/ε∞ of exact exchange, in one snapshot of PET-MAD's zero-point and 300 K vibrations. The channel's edges are HSE06's at r²SCAN's lattice, with the valence edge raised as spin–orbit coupling raises r²SCAN's. The code is our DFT code, but for the channel's lattice and spin–orbit shift and the glass's ε∞, which are VASP's.", "check_against_measurements": {"summary": "This method failed its check, against internal photoemission from one group on 12 channels and photoemission from seven groups on silicon. Between channels, a change in the insulator's conduction edge over the channel's valence edge was 0.68 eV off (root mean square), where 0.5 was allowed and predicting no change gives 0.70. A change of insulator was 0.69 eV off for electrons, against 0.64, and 0.87 for holes, against 0.92. Without silica, both were about twice as far off as predicting no change. Against internal photoemission, the conduction edges of insulators other than silica lay 0.5 eV too low on silicon, on average, and 0.5 eV too high on germanium. Barriers for holes were 0.7 eV too high on average, and Al₂O₃'s and HfO₂'s on silicon 0.9 to 2.3 eV too high. Nine of the alloy channels weren't compared, SiGe among them. The channel's gap, which the barrier for electrons subtracts, is unchecked, as are the density, the permittivity and the bonds.", "properties": {}}, "caveats": ["The potential feels no long-range field, and it sets where the ions near the interface end up, and so the interface's dipole. Melting eight pairs again in r²SCAN moved their mean barriers by up to 0.7 eV, and the standard errors leave that out.", "A stack has a gap if r²SCAN gives it over 0.3 eV at its one k-point. The others are averaged in, and the mean is unsound if they are the majority.", "By our own rule, a cell is partly crystallised if its cations' strongest Bragg peak is over half a perfect crystal's. Glassy ones have 0.15 to 0.4 of it, and some lie between.", "The hybrid's gaps of these glasses can miss those of real films by about 2 eV either way. Silica's is 9.9 eV against a measured 8.9 (Afanas'ev and Stesmans, 2000)."], "this_stack": {"electron_barrier_ev": 4.219, "hole_barrier_ev": 3.095, "r2scan_gap_at_one_k_point_ev": 0.66}, "mean_of_all_stacks": {"electron_barrier_ev": 3.853, "hole_barrier_ev": 3.462, "percent_with_a_gap": 70.0}, "partly_crystallised": false, "strongest_bragg_peak_of_the_cations": 0.197, "mean_atom_of_the_channel_faces": {"bonds_to_insulator_anions": 1.812, "bonds_to_insulator_cations": 0.188, "bonds_along_the_face": 0.0, "share_with_under_four_bonds": 0.188}, "largest_force_left_ev_angstrom": 0.116, "quench_ps": 13.8, "structure_from_learned_potential": {"lattice_angstrom": [[11.336, 0.0, 0.0], [0.0, 11.336, 0.0], [0.0, 0.0, 32.467]], "sites_fractional": [["Ga", 0.027, 0.0374, 0.4467], ["Ga", 0.2315, 0.258, 0.4351], ["Ga", 0.9984, 0.4926, 0.428], ["Ga", 0.2271, 0.7274, 0.4369], ["Ga", 0.5241, 0.0502, 0.4544], ["Ga", 0.7329, 0.2325, 0.428], ["Ga", 0.5157, 0.5254, 0.4311], ["Ga", 0.7136, 0.7316, 0.4355], ["As", 0.1273, 0.3774, 0.3857], ["As", 0.3743, 0.1245, 0.4013], ["As", 0.1239, 0.8855, 0.3983], ["As", 0.3722, 0.6337, 0.3905], ["As", 0.6221, 0.3786, 0.3908], ["As", 0.8851, 0.1211, 0.3945], ["As", 0.6138, 0.8896, 0.3988], ["As", 0.8692, 0.6314, 0.3934], ["Ga", 0.9995, 0.2479, 0.3476], ["Ga", 0.2536, 0.9989, 0.3522], ["Ga", 0.0001, 0.756, 0.3512], ["Ga", 0.2548, 0.5051, 0.3468], ["Ga", 0.4951, 0.2462, 0.3509], ["Ga", 0.749, 0.9954, 0.3516], ["Ga", 0.5029, 0.7607, 0.3502], ["Ga", 0.7518, 0.5034, 0.3486], ["As", 0.125, 0.125, 0.3055], ["As", 0.375, 0.375, 0.3055], ["As", 0.125, 0.625, 0.3055], ["As", 0.375, 0.875, 0.3055], ["As", 0.625, 0.125, 0.3055], ["As", 0.875, 0.375, 0.3055], ["As", 0.625, 0.625, 0.3055], ["As", 0.875, 0.875, 0.3055], ["Ga", 0.0, 0.0, 0.2619], ["Ga", 0.25, 0.25, 0.2619], ["Ga", 0.0, 0.5, 0.2619], ["Ga", 0.25, 0.75, 0.2619], ["Ga", 0.5, 0.0, 0.2619], ["Ga", 0.75, 0.25, 0.2619], ["Ga", 0.5, 0.5, 0.2619], ["Ga", 0.75, 0.75, 0.2619], ["As", 0.125, 0.375, 0.2182], ["As", 0.375, 0.125, 0.2182], ["As", 0.125, 0.875, 0.2182], ["As", 0.375, 0.625, 0.2182], ["As", 0.625, 0.375, 0.2182], ["As", 0.875, 0.125, 0.2182], ["As", 0.625, 0.875, 0.2182], ["As", 0.875, 0.625, 0.2182], ["Ga", 0.0, 0.25, 0.1746], ["Ga", 0.25, 0.0, 0.1746], ["Ga", 0.0, 0.75, 0.1746], ["Ga", 0.25, 0.5, 0.1746], ["Ga", 0.5, 0.25, 0.1746], ["Ga", 0.75, 0.0, 0.1746], ["Ga", 0.5, 0.75, 0.1746], ["Ga", 0.75, 0.5, 0.1746], ["As", 0.125, 0.125, 0.1309], ["As", 0.375, 0.375, 0.1309], ["As", 0.125, 0.625, 0.1309], ["As", 0.375, 0.875, 0.1309], ["As", 0.625, 0.125, 0.1309], ["As", 0.875, 0.375, 0.1309], ["As", 0.625, 0.625, 0.1309], ["As", 0.875, 0.875, 0.1309], ["Ga", 0.9985, 0.0101, 0.0871], ["Ga", 0.2441, 0.2521, 0.0893], ["Ga", 0.9987, 0.5059, 0.088], ["Ga", 0.2434, 0.7568, 0.0895], ["Ga", 0.4997, 0.0029, 0.0873], ["Ga", 0.7506, 0.2504, 0.0875], ["Ga", 0.4984, 0.5111, 0.0869], ["Ga", 0.7465, 0.7494, 0.0868], ["As", 0.1274, 0.3826, 0.0473], ["As", 0.3731, 0.1371, 0.0448], ["As", 0.1328, 0.8915, 0.0447], ["As", 0.3738, 0.6481, 0.0463], ["As", 0.636, 0.3871, 0.0445], ["As", 0.882, 0.1393, 0.0416], ["As", 0.6216, 0.8748, 0.0432], ["As", 0.8771, 0.6308, 0.0412], ["Ga", 0.0049, 0.2786, 0.9975], ["Ga", 0.2985, 0.9755, 0.0025], ["Ga", 0.9903, 0.7827, 0.0044], ["Ga", 0.2648, 0.5029, 0.0083], ["Ga", 0.4815, 0.2885, 0.0071], ["Ga", 0.7602, 0.9973, 0.0063], ["Ga", 0.4863, 0.7703, 0.9948], ["Ga", 0.8002, 0.4632, 0.0006], ["O", 0.388, 0.6248, 0.7546], ["Si", 0.6529, 0.4086, 0.7995], ["O", 0.5293, 0.4825, 0.8014], ["O", 0.8444, 0.1565, 0.8533], ["O", 0.6368, 0.3699, 0.6744], ["Si", 0.5437, 0.6196, 0.5007], ["O", 0.9671, 0.0889, 0.5669], ["Si", 0.0019, 0.9632, 0.5453], ["Si", 0.2455, 0.506, 0.6352], ["O", 0.1055, 0.5968, 0.4526], ["O", 0.9865, 0.5732, 0.9281], ["N", 0.4043, 0.8998, 0.9652], ["Si", 0.9423, 0.3056, 0.6778], ["O", 0.1471, 0.9981, 0.697], ["O", 0.4066, 0.5648, 0.9119], ["O", 0.1774, 0.0623, 0.6235], ["Si", 0.1456, 0.904, 0.7331], ["O", 0.8724, 0.4387, 0.8792], ["Si", 0.4618, 0.3018, 0.5589], ["Si", 0.0647, 0.5441, 0.6998], ["Si", 0.8464, 0.7691, 0.5239], ["Si", 0.3537, 0.7345, 0.6324], ["O", 0.5294, 0.925, 0.8043], ["Si", 0.8466, 0.3931, 0.595], ["O", 0.1356, 0.2189, 0.9699], ["O", 0.544, 0.6306, 0.9718], ["O", 0.956, 0.4733, 0.5817], ["O", 0.1722, 0.6791, 0.8948], ["Si", 0.5971, 0.8637, 0.5167], ["O", 0.9564, 0.64, 0.6909], ["Si", 0.2929, 0.301, 0.7836], ["Si", 0.7139, 0.8727, 0.6883], ["O", 0.4564, 0.2693, 0.8866], ["O", 0.4567, 0.2288, 0.6707], ["Si", 0.868, 0.7462, 0.8079], ["O", 0.6408, 0.853, 0.5636], ["O", 0.1988, 0.7551, 0.492], ["O", 0.6831, 0.2243, 0.9066], ["O", 0.0858, 0.756, 0.9618], ["O", 0.6709, 0.7355, 0.6949], ["O", 0.3407, 0.2069, 0.8193], ["Si", 0.5403, 0.9892, 0.8485], ["Si", 0.5736, 0.2698, 0.6467], ["O", 0.3011, 0.3403, 0.4748], ["Si", 0.6793, 0.7804, 0.8766], ["O", 0.7604, 0.7835, 0.918], ["Si", 0.0789, 0.9283, 0.8162], ["O", 0.3265, 0.9665, 0.5659], ["Si", 0.9447, 0.0775, 0.8756], ["O", 0.7069, 0.5302, 0.7264], ["O", 0.5276, 0.0394, 0.5935], ["N", 0.6702, 0.9205, 0.6405], ["O", 0.3589, 0.4025, 0.5521], ["N", 0.6383, 0.6075, 0.46], ["O", 0.6652, 0.1599, 0.6431], ["O", 0.1084, 0.9045, 0.5703], ["O", 0.1508, 0.2956, 0.7748], ["O", 0.0706, 0.3344, 0.5311], ["O", 0.1634, 0.5836, 0.6657], ["O", 0.2261, 0.9197, 0.9112], ["Si", 0.7128, 0.3894, 0.7158], ["Si", 0.111, 0.6357, 0.9379], ["Si", 0.3958, 0.407, 0.5025], ["N", 0.8347, 0.7177, 0.7575], ["O", 0.5798, 0.4194, 0.9339], ["O", 0.7344, 0.4775, 0.5981], ["O", 0.8185, 0.2927, 0.562], ["Si", 0.4445, 0.659, 0.8772], ["O", 0.079, 0.3662, 0.91], ["Si", 0.129, 0.4414, 0.7834], ["O", 0.0485, 0.04, 0.8448], ["O", 0.5187, 0.2076, 0.9618], ["O", 0.0287, 0.828, 0.7348], ["Si", 0.9221, 0.7577, 0.7161], ["O", 0.8917, 0.9604, 0.8978], ["N", 0.1023, 0.5414, 0.7486], ["O", 0.7336, 0.8238, 0.494], ["O", 0.8559, 0.8603, 0.6889], ["N", 0.4153, 0.0324, 0.8771], ["Si", 0.5681, 0.8626, 0.7612], ["O", 0.469, 0.7948, 0.6127], ["O", 0.4043, 0.4323, 0.9833], ["Si", 0.4426, 0.0407, 0.5533], ["O", 0.7434, 0.0803, 0.5711], ["Si", 0.3652, 0.7399, 0.7262], ["O", 0.8912, 0.185, 0.5025], ["O", 0.7185, 0.0027, 0.952], ["O", 0.8794, 0.8844, 0.9803], ["O", 0.9208, 0.6369, 0.8343], ["O", 0.6259, 0.0974, 0.8406], ["O", 0.3747, 0.7912, 0.8875], ["O", 0.5377, 0.3137, 0.6005], ["Si", 0.3588, 0.1779, 0.8682], ["O", 0.6518, 0.1417, 0.4612], ["O", 0.3213, 0.4153, 0.6646], ["O", 0.6633, 0.3161, 0.8365], ["O", 0.9584, 0.8554, 0.8118], ["N", 0.2842, 0.445, 0.801], ["O", 0.6692, 0.6841, 0.6153], ["O", 0.0927, 0.1934, 0.464], ["Si", 0.22, 0.804, 0.8811], ["Si", 0.7096, 0.1995, 0.8585], ["Si", 0.1218, 0.2326, 0.9203], ["O", 0.2387, 0.194, 0.8951], ["Si", 0.7031, 0.6676, 0.738], ["O", 0.5856, 0.6724, 0.8787], ["O", 0.5081, 0.7591, 0.5047], ["O", 0.1764, 0.84, 0.837], ["Si", 0.3722, 0.9285, 0.9142], ["O", 0.2524, 0.8357, 0.6284], ["O", 0.4503, 0.8516, 0.735], ["Si", 0.1371, 0.1133, 0.6683], ["O", 0.3243, 0.6073, 0.612], ["O", 0.3985, 0.1753, 0.5522], ["Si", 0.6974, 0.5989, 0.5769], ["O", 0.8013, 0.6576, 0.5495], ["O", 0.1717, 0.4349, 0.5999], ["O", 0.9576, 0.7202, 0.4973], ["O", 0.5201, 0.3295, 0.5133], ["N", 0.5178, 0.9902, 0.5099], ["Si", 0.85, 0.159, 0.5512], ["O", 0.0204, 0.4357, 0.8178], ["O", 0.5865, 0.5795, 0.5466], ["O", 0.0241, 0.9723, 0.4966], ["O", 0.3844, 0.7021, 0.6794], ["N", 0.8987, 0.3781, 0.966], ["O", 0.6089, 0.7253, 0.7707], ["Si", 0.6086, 0.8112, 0.6101], ["O", 0.3654, 0.2961, 0.74], ["O", 0.2296, 0.2104, 0.6831], ["O", 0.0335, 0.4115, 0.6822], ["O", 0.1967, 0.5488, 0.9618], ["Si", 0.9994, 0.2789, 0.4917], ["O", 0.6633, 0.9337, 0.7317], ["Si", 0.0838, 0.4512, 0.5611], ["O", 0.8684, 0.3201, 0.6361], ["Si", 0.2191, 0.945, 0.598], ["Si", 0.5591, 0.2791, 0.9215], ["O", 0.111, 0.5694, 0.5346], ["O", 0.7756, 0.4835, 0.8065], ["O", 0.8894, 0.8756, 0.5525], ["Si", 0.9557, 0.4351, 0.9202], ["O", 0.3882, 0.6367, 0.8336], ["O", 0.1438, 0.9774, 0.776], ["Si", 0.0914, 0.6628, 0.4978], ["Si", 0.3417, 0.2926, 0.69], ["Si", 0.4848, 0.516, 0.9505], ["O", 0.0084, 0.1775, 0.6745], ["O", 0.5963, 0.8967, 0.8812], ["O", 0.7519, 0.7866, 0.8347], ["Si", 0.3969, 0.5425, 0.7952], ["N", 0.4304, 0.5374, 0.4827], ["O", 0.0071, 0.1523, 0.9111], ["O", 0.8414, 0.3261, 0.7133], ["O", 0.9411, 0.3839, 0.4651], ["Si", 0.8134, 0.9083, 0.9349], ["Si", 0.8987, 0.4953, 0.8331], ["O", 0.2404, 0.8006, 0.7329], ["O", 0.653, 0.3344, 0.757], ["Si", 0.6599, 0.0502, 0.6113]]}, "structure_after_r2scan": {"lattice_angstrom": [[11.336, 0.0, 0.0], [0.0, 11.336, 0.0], [0.0, 0.0, 32.467]], "sites_fractional": [["Ga", 0.0222, 0.026, 0.4436], ["Ga", 0.2285, 0.2449, 0.4331], ["Ga", 0.997, 0.4828, 0.4265], ["Ga", 0.225, 0.7182, 0.4365], ["Ga", 0.5261, 0.0322, 0.4516], ["Ga", 0.7346, 0.2272, 0.4281], ["Ga", 0.5131, 0.5141, 0.4285], ["Ga", 0.7143, 0.7191, 0.435], ["As", 0.1281, 0.3708, 0.3846], ["As", 0.3734, 0.1154, 0.4001], ["As", 0.1242, 0.8781, 0.3973], ["As", 0.3713, 0.6296, 0.3901], ["As", 0.622, 0.3701, 0.3899], ["As", 0.8833, 0.1167, 0.3928], ["As", 0.6159, 0.8804, 0.3983], ["As", 0.8696, 0.6252, 0.3929], ["Ga", 0.9969, 0.2452, 0.3471], ["Ga", 0.2515, 0.996, 0.3516], ["Ga", 0.999, 0.7525, 0.3509], ["Ga", 0.2529, 0.5028, 0.3467], ["Ga", 0.4916, 0.2411, 0.3506], ["Ga", 0.7466, 0.9934, 0.3512], ["Ga", 0.5007, 0.7575, 0.3499], ["Ga", 0.7492, 0.4996, 0.3486], ["As", 0.125, 0.125, 0.3055], ["As", 0.375, 0.375, 0.3055], ["As", 0.125, 0.625, 0.3055], ["As", 0.375, 0.875, 0.3055], ["As", 0.625, 0.125, 0.3055], ["As", 0.875, 0.375, 0.3055], ["As", 0.625, 0.625, 0.3055], ["As", 0.875, 0.875, 0.3055], ["Ga", 0.0, 0.0, 0.2619], ["Ga", 0.25, 0.25, 0.2619], ["Ga", 0.0, 0.5, 0.2619], ["Ga", 0.25, 0.75, 0.2619], ["Ga", 0.5, 0.0, 0.2619], ["Ga", 0.75, 0.25, 0.2619], ["Ga", 0.5, 0.5, 0.2619], ["Ga", 0.75, 0.75, 0.2619], ["As", 0.125, 0.375, 0.2182], ["As", 0.375, 0.125, 0.2182], ["As", 0.125, 0.875, 0.2182], ["As", 0.375, 0.625, 0.2182], ["As", 0.625, 0.375, 0.2182], ["As", 0.875, 0.125, 0.2182], ["As", 0.625, 0.875, 0.2182], ["As", 0.875, 0.625, 0.2182], ["Ga", 0.0, 0.25, 0.1746], ["Ga", 0.25, 0.0, 0.1746], ["Ga", 0.0, 0.75, 0.1746], ["Ga", 0.25, 0.5, 0.1746], ["Ga", 0.5, 0.25, 0.1746], ["Ga", 0.75, 0.0, 0.1746], ["Ga", 0.5, 0.75, 0.1746], ["Ga", 0.75, 0.5, 0.1746], ["As", 0.125, 0.125, 0.1309], ["As", 0.375, 0.375, 0.1309], ["As", 0.125, 0.625, 0.1309], ["As", 0.375, 0.875, 0.1309], ["As", 0.625, 0.125, 0.1309], ["As", 0.875, 0.375, 0.1309], ["As", 0.625, 0.625, 0.1309], ["As", 0.875, 0.875, 0.1309], ["Ga", 0.9992, 0.0078, 0.0863], ["Ga", 0.245, 0.2501, 0.0887], ["Ga", 1.0, 0.5034, 0.0873], ["Ga", 0.2443, 0.7556, 0.0886], ["Ga", 0.501, 0.0002, 0.0867], ["Ga", 0.7513, 0.2487, 0.0865], ["Ga", 0.5, 0.5088, 0.0861], ["Ga", 0.7471, 0.7477, 0.0859], ["As", 0.1253, 0.3769, 0.0458], ["As", 0.372, 0.1309, 0.0439], ["As", 0.1318, 0.8876, 0.0427], ["As", 0.372, 0.6426, 0.0449], ["As", 0.634, 0.3829, 0.0423], ["As", 0.8796, 0.133, 0.0397], ["As", 0.6185, 0.8692, 0.0414], ["As", 0.8768, 0.6256, 0.04], ["Ga", 0.0033, 0.2699, 0.9956], ["Ga", 0.2982, 0.9701, 0.0002], ["Ga", 0.9894, 0.7766, 0.0022], ["Ga", 0.2614, 0.4975, 0.0066], ["Ga", 0.4782, 0.2817, 0.0052], ["Ga", 0.7573, 0.9896, 0.0036], ["Ga", 0.4824, 0.7623, 0.9924], ["Ga", 0.8002, 0.4565, 0.9989], ["O", 0.3871, 0.6047, 0.751], ["Si", 0.6495, 0.3903, 0.7969], ["O", 0.5264, 0.4647, 0.798], ["O", 0.8409, 0.1467, 0.8534], ["O", 0.6337, 0.35, 0.6716], ["Si", 0.5432, 0.602, 0.4986], ["O", 0.9633, 0.0732, 0.5625], ["Si", 0.9957, 0.9464, 0.5414], ["Si", 0.2413, 0.4848, 0.6329], ["O", 0.1057, 0.5868, 0.4503], ["O", 0.9838, 0.5599, 0.9251], ["N", 0.4005, 0.8915, 0.9624], ["Si", 0.9406, 0.2824, 0.6751], ["O", 0.1548, 0.9765, 0.6938], ["O", 0.4003, 0.5525, 0.9092], ["O", 0.1691, 0.0392, 0.6195], ["Si", 0.1419, 0.8841, 0.7303], ["O", 0.8682, 0.4244, 0.8771], ["Si", 0.4596, 0.2836, 0.5559], ["Si", 0.0595, 0.5217, 0.6975], ["Si", 0.8438, 0.7502, 0.5227], ["Si", 0.347, 0.7141, 0.6292], ["O", 0.527, 0.9108, 0.8012], ["Si", 0.8445, 0.3731, 0.5925], ["O", 0.1334, 0.207, 0.9683], ["O", 0.5385, 0.6239, 0.968], ["O", 0.9523, 0.4544, 0.5781], ["O", 0.1667, 0.6679, 0.8921], ["Si", 0.5952, 0.8459, 0.5146], ["O", 0.9501, 0.616, 0.6869], ["Si", 0.2871, 0.2829, 0.7806], ["Si", 0.7086, 0.8513, 0.6856], ["O", 0.4502, 0.257, 0.8834], ["O", 0.454, 0.2079, 0.6676], ["Si", 0.8634, 0.7274, 0.8046], ["O", 0.6372, 0.8334, 0.5614], ["O", 0.1952, 0.7433, 0.4914], ["O", 0.6743, 0.2121, 0.9053], ["O", 0.0786, 0.7472, 0.9584], ["O", 0.6625, 0.7151, 0.6923], ["O", 0.3351, 0.1894, 0.8165], ["Si", 0.5369, 0.9739, 0.8456], ["Si", 0.5711, 0.2497, 0.644], ["O", 0.2996, 0.3258, 0.4723], ["Si", 0.6752, 0.7643, 0.8739], ["O", 0.7549, 0.7685, 0.9157], ["Si", 0.0714, 0.9128, 0.8131], ["O", 0.3238, 0.9488, 0.5624], ["Si", 0.9398, 0.0626, 0.8741], ["O", 0.7021, 0.5105, 0.7236], ["O", 0.5247, 0.0208, 0.5903], ["N", 0.6639, 0.9005, 0.6377], ["O", 0.3575, 0.3849, 0.5495], ["N", 0.6377, 0.5927, 0.4572], ["O", 0.6631, 0.1406, 0.6398], ["O", 0.107, 0.8883, 0.5634], ["O", 0.1456, 0.2782, 0.7719], ["O", 0.067, 0.3179, 0.5276], ["O", 0.1575, 0.5613, 0.6627], ["O", 0.2224, 0.9075, 0.9083], ["Si", 0.7093, 0.3695, 0.7133], ["Si", 0.106, 0.6257, 0.9354], ["Si", 0.3949, 0.3915, 0.5001], ["N", 0.8304, 0.6986, 0.754], ["O", 0.5726, 0.4089, 0.9312], ["O", 0.7331, 0.4583, 0.5966], ["O", 0.8119, 0.2753, 0.5587], ["Si", 0.4395, 0.6446, 0.874], ["O", 0.073, 0.3491, 0.9075], ["Si", 0.1243, 0.4244, 0.7807], ["O", 0.0381, 0.0242, 0.8413], ["O", 0.506, 0.1993, 0.9594], ["O", 0.0256, 0.8084, 0.7281], ["Si", 0.918, 0.7344, 0.712], ["O", 0.8841, 0.9452, 0.8952], ["N", 0.095, 0.5224, 0.7459], ["O", 0.7327, 0.8068, 0.4922], ["O", 0.8497, 0.8344, 0.6841], ["N", 0.4115, 0.0183, 0.8736], ["Si", 0.5652, 0.8449, 0.7587], ["O", 0.4628, 0.7733, 0.6091], ["O", 0.4006, 0.4264, 0.9818], ["Si", 0.4401, 0.0228, 0.5503], ["O", 0.7397, 0.0611, 0.5677], ["Si", 0.3608, 0.7218, 0.7241], ["O", 0.885, 0.1713, 0.4987], ["O", 0.7114, 0.9883, 0.9495], ["O", 0.8745, 0.8743, 0.9782], ["O", 0.917, 0.6186, 0.8309], ["O", 0.6263, 0.0798, 0.8391], ["O", 0.3703, 0.7779, 0.8841], ["O", 0.5356, 0.2934, 0.5976], ["Si", 0.354, 0.1632, 0.8655], ["O", 0.6503, 0.1282, 0.4568], ["O", 0.3196, 0.395, 0.6617], ["O", 0.6569, 0.2993, 0.8344], ["O", 0.9544, 0.8361, 0.8073], ["N", 0.2813, 0.4269, 0.797], ["O", 0.6632, 0.6642, 0.613], ["O", 0.0884, 0.1794, 0.4607], ["Si", 0.2153, 0.7922, 0.8783], ["Si", 0.7045, 0.1853, 0.8576], ["Si", 0.1184, 0.2169, 0.9187], ["O", 0.2349, 0.1787, 0.8931], ["Si", 0.6976, 0.6482, 0.7354], ["O", 0.5809, 0.6565, 0.8753], ["O", 0.5071, 0.7414, 0.5019], ["O", 0.1724, 0.8288, 0.834], ["Si", 0.3685, 0.916, 0.9113], ["O", 0.2443, 0.8124, 0.6225], ["O", 0.4484, 0.8321, 0.7319], ["Si", 0.1348, 0.0902, 0.665], ["O", 0.3203, 0.5855, 0.6094], ["O", 0.3965, 0.1574, 0.5483], ["Si", 0.6941, 0.5787, 0.5752], ["O", 0.7973, 0.6382, 0.5475], ["O", 0.1687, 0.4134, 0.5971], ["O", 0.955, 0.7008, 0.496], ["O", 0.5186, 0.3129, 0.5105], ["N", 0.5175, 0.9725, 0.5069], ["Si", 0.8446, 0.142, 0.5478], ["O", 0.0177, 0.417, 0.8161], ["O", 0.5854, 0.5586, 0.5439], ["O", 0.008, 0.9538, 0.4921], ["O", 0.374, 0.6882, 0.6767], ["N", 0.8961, 0.3687, 0.9644], ["O", 0.6054, 0.7074, 0.7685], ["Si", 0.6022, 0.7911, 0.6078], ["O", 0.3583, 0.273, 0.7367], ["O", 0.2269, 0.1903, 0.6771], ["O", 0.0321, 0.3876, 0.6799], ["O", 0.1929, 0.5412, 0.9598], ["Si", 0.9945, 0.2642, 0.4885], ["O", 0.6607, 0.9144, 0.7288], ["Si", 0.0811, 0.4328, 0.5586], ["O", 0.872, 0.296, 0.632], ["Si", 0.2144, 0.9248, 0.5934], ["Si", 0.5501, 0.2687, 0.9192], ["O", 0.1111, 0.5506, 0.532], ["O", 0.7736, 0.4632, 0.8035], ["O", 0.886, 0.8571, 0.551], ["Si", 0.9521, 0.4218, 0.9179], ["O", 0.3842, 0.6203, 0.8303], ["O", 0.132, 0.9617, 0.7722], ["Si", 0.0902, 0.6478, 0.4967], ["Si", 0.3381, 0.2713, 0.6867], ["Si", 0.4795, 0.5072, 0.948], ["O", 0.0055, 0.1528, 0.6722], ["O", 0.5909, 0.8796, 0.8781], ["O", 0.7487, 0.7693, 0.8321], ["Si", 0.3936, 0.5244, 0.7922], ["N", 0.4292, 0.5215, 0.48], ["O", 0.0074, 0.1311, 0.91], ["O", 0.8368, 0.3046, 0.7093], ["O", 0.9369, 0.3687, 0.4611], ["Si", 0.807, 0.8938, 0.9328], ["Si", 0.8958, 0.4771, 0.8305], ["O", 0.2379, 0.7825, 0.7343], ["O", 0.651, 0.3144, 0.7546], ["Si", 0.6567, 0.03, 0.6084]]}, "definitions": "The barrier for holes is the channel's valence edge less the insulator's, and that for electrons is the insulator's conduction edge less the channel's. By our own rule, the glass's valence edge passes over one filled level for every 20 anions, which in oxides usually puts it 0.2 to 0.7 eV under the highest, and with nitrogen can put it further. Its conduction edge passes over up to as many empty levels that are spread over fewer than ten atoms.", "run_times": ["r²SCAN and HSE06 on the channel's crystal in our DFT code (8 atoms): 46 s on 16 vCPUs (Intel Xeon).", "melt, quench and vibrations of the glass with PET-MAD, 6 runs (119 atoms): 1,652 to 2,579 s each on 4 vCPUs (AMD EPYC).", "r²SCAN relaxation of the glass in our DFT code, 6 runs (119 atoms): 101 to 241 s each on 16 vCPUs (AMD EPYC, Intel Xeon).", "levels of the glass in our DFT code, once with HSE06 and twice with dielectric-dependent PBE0, 6 runs (119 atoms): 208 to 285 s each on 16 vCPUs (AMD EPYC).", "melt and quench of the insulator on the channel with PET-MAD, 10 runs (248 atoms): 570 to 1,931 s each on 16 vCPUs (AMD EPYC, Intel Xeon).", "r²SCAN relaxation of the stack in our DFT code, 10 runs (248 atoms): 221 to 701 s each on 16 vCPUs (AMD EPYC, Intel Xeon)."]}